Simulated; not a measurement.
{"formula": "LaIr2Ge", "space_group": "I4_1/amd", "property": "orbital make-up of the electronic states", "method": {"name": "r²SCAN, with Löwdin's projections of the states", "program": "our DFT code", "known_error": "In our tests on 61 crystals, our DFT code and VASP agreed within 0.05 eV on a centre and 1 point on a share nine times in ten, but another choice of orbitals often changes a share by 10 to 60% of itself, and typically moves a centre by 0.1 eV, or by 0.3 for an early metal's d and 0.7 for a metal's p."}, "notes": ["Our DFT code projects the states on free atoms' orbitals, made orthogonal by Löwdin's method, and our own script averages over energy, so counts and shares are approximate.", "A shell's centre is the mean energy of the middle 80% of its filled states, over all its element's atoms, and its marks are the means around their 10% and 90% points. Its count includes its share of the bonds, so a formally empty shell has one too.", "Energies are from the Fermi level, and states are counted down to −12 eV, or −17 for La 5d, Ge 4s and Ge 4p. A shell may have gaps between its marks, so its centre is a mean and needn't be a level. Weight in a distant band can pull a mark far out, and the centre too.", "Densities of states are of both spins, and are converged to about 5%, except beside narrow peaks and in dips. Those at the Fermi level are averaged over about 0.1 eV, so beside a steep edge they take in its tail.", "The rest of the states lies in shells that aren't named, such as most elements' outer s, or in no orbital, as between the atoms. Most metals' empty p shells aren't projected on, so their neighbours' counts and shares take in part of that weight.", "The d shell of La is wide enough to take in part of the neighbours' states, so its weight in the filled states and at the Fermi level can be too high.", "The f shell of La is empty in the free atom, so its count is mixed in from other states, and its weight in the filled states and at the Fermi level depends much on the projection.", "These states are calculated without spin–orbit coupling, which would split Ir 5d."], "values": {"filled_shells": {"La 5d": {"electrons_per_atom": 2.1, "centre_eV": -2.9, "lower_mark_eV": -6.9, "upper_mark_eV": -0.7}, "La 4f": {"electrons_per_atom": 0.2, "centre_eV": -2.0, "lower_mark_eV": -4.5, "upper_mark_eV": -0.4}, "Ir 5d": {"electrons_per_atom": 8.0, "centre_eV": -2.85, "lower_mark_eV": -4.9, "upper_mark_eV": -1.0}, "Ge 4s": {"electrons_per_atom": 1.3, "centre_eV": -9.58, "lower_mark_eV": -10.7, "upper_mark_eV": -4.5}, "Ge 4p": {"electrons_per_atom": 2.8, "centre_eV": -4.05, "lower_mark_eV": -6.4, "upper_mark_eV": -1.1}}, "states_at_the_fermi_level_per_eV_per_atom": 0.3, "mean_states_per_eV_per_atom_in_ranges_from_the_fermi_level": {"−1.5 to 0 eV": 0.75, "−0.3 to 0 eV": 0.44, "0 to 0.3 eV": 0.29, "0 to 1.5 eV": 0.57}, "shares_at_the_fermi_level_percent": {"Ir 5d": 43, "La 5d": 22, "Ge 4p": 13, "La 4f": 4, "Ge 4s": 4, "the rest": 15}, "states_at_the_fermi_level_per_eV_per_atom_of_its_element": {"La 5d": 0.26, "La 4f": 0.053, "Ir 5d": 0.26, "Ge 4s": 0.045, "Ge 4p": 0.15}}, "structure": {"origin_choice": 2, "cell": {"a": 4.193, "c": 36.044}, "sites": [["La", "8e", 0, 0.25, 0.0498], ["Ir", "4a", 0, 0.75, 0.125], ["Ir", "4b", 0, 0.25, 0.375], ["Ir", "8e", 0, 0.25, 0.2305], ["Ge", "8e", 0, 0.25, 0.1618]], "relaxed_in": "r²SCAN", "starting_structure": "a calculated one, made by putting other elements into a structure from the Materials Project or the Crystallography Open Database and relaxing it with the learned potential PET-OMat"}, "ground_state": {"method": "r²SCAN", "program": "our DFT code", "energy_above_hull_meV_per_atom": 0, "magnetic_order": "none"}, "notes_on_the_results": {"notes": ["Within 1.5 eV of the Fermi level the density of states, per eV and atom and averaged over about 0.1 eV, is highest (1.09) at −1.25 eV. Within 1.5 eV of the Fermi level it is lowest (0.28) at +0.15 eV."]}, "run_times": {"this_property": ["Our DFT code, r²SCAN single point with density of states (16 atoms, 9×9×9 k-mesh, 16×16×16 k-mesh for the density of states): 1.9 min on 16 vCPUs (AMD EPYC)."]}}